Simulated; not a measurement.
{"series": "A free film of polar orthorhombic (Pca2₁) Hf0.5Zr0.5O2 with (010) faces, 6 layers of cations thick, at its crystal's own lattice, with n × (HF taken up) on each face of the cell", "what_changes": "the number n", "about": "These values are gathered from the members' own records, and the series may have further members that aren't given here. A pair of members is compared in the methods that have both. The methods disagree on it if two put it in opposite orders, each by more than any stated margin, and it's otherwise too close to tell if one is within that margin. Signs are counted likewise. A percentage is null where the mean size is within the margin. Agreement between methods doesn't show that they're right.", "quantities": [{"quantity": "the mean surface energy of its two faces, against free HF at 0 K, in J/m²", "methods_and_checks": ["Single points, in VASP unless another code is named, on r²SCAN+rVV10 structures that the learned potential PET-MAD searched, at 0 K with static nuclei. One-shot HSE06 is HSE06's energy and levels on r²SCAN+rVV10's orbitals, without self-consistency. It hasn't been checked against measurements. A search with twice the effort, from another seed, found a lower form, by over 0.02 J/m², in 3 of 34 films with an ending or moved ions that keep their phase. The largest gain was 0.09 J/m², or 8% of their mean surface energy. The records give the forms so found, but a film with no such start may have missed as much."], "members": [{"member": "n = 1", "note": "The bare film that its change counts from is only metastable, 0.40 J/m² over one that has left the phase, in r²SCAN+rVV10.", "r²SCAN+rVV10": 0.691, "r²SCAN": 0.515, "PBEsol": 0.465, "LDA": 0.481, "one-shot HSE06": 0.488, "HSE06": 0.484}, {"member": "n = 2", "note": "It lies on another cut of the crystal than the one that breaks the fewest bonds, on which it ended higher or left its phase. Like films may lie on either cut, and a difference between them can be mainly due to that. The bare film that its change counts from lies on another cut of the crystal, so that change includes rearranging the film from one cut to the other. The bare film that its change counts from is only metastable, 0.40 J/m² over one that has left the phase, in r²SCAN+rVV10.", "r²SCAN+rVV10": -0.942, "r²SCAN": -1.041, "PBEsol": -0.886, "LDA": -1.123, "one-shot HSE06": -0.904, "HSE06": -0.908}], "agreement": {"margin": 0.02, "all methods": {"on_each_member's_sign": {"agree": 2, "disagree": 0}, "on_each_pair's_order": {"agree": 1, "disagree": 0}}, "r²SCAN against r²SCAN+rVV10": {"on_each_member's_sign": {"agree": 2, "disagree": 0}, "on_each_pair's_order": {"agree": 1, "disagree": 0}, "mean_difference": -0.137, "mean_absolute_difference_as_percent_of_the_mean_size": 16.8, "mean_absolute_difference_in_changes_between_members_as_percent_of_their_mean_size": 4.7}, "PBEsol against r²SCAN+rVV10": {"on_each_member's_sign": {"agree": 2, "disagree": 0}, "on_each_pair's_order": {"agree": 1, "disagree": 0}, "mean_difference": -0.085, "mean_absolute_difference_as_percent_of_the_mean_size": 17.3, "mean_absolute_difference_in_changes_between_members_as_percent_of_their_mean_size": 17.3}, "LDA against r²SCAN+rVV10": {"on_each_member's_sign": {"agree": 2, "disagree": 0}, "on_each_pair's_order": {"agree": 1, "disagree": 0}, "mean_difference": -0.196, "mean_absolute_difference_as_percent_of_the_mean_size": 23.9, "mean_absolute_difference_in_changes_between_members_as_percent_of_their_mean_size": 1.8}, "one-shot HSE06 against r²SCAN+rVV10": {"on_each_member's_sign": {"agree": 2, "disagree": 0}, "on_each_pair's_order": {"agree": 1, "disagree": 0}, "mean_difference": -0.0825, "mean_absolute_difference_as_percent_of_the_mean_size": 14.8, "mean_absolute_difference_in_changes_between_members_as_percent_of_their_mean_size": 14.8}, "HSE06 against r²SCAN+rVV10": {"on_each_member's_sign": {"agree": 2, "disagree": 0}, "on_each_pair's_order": {"agree": 1, "disagree": 0}, "mean_difference": -0.0865, "mean_absolute_difference_as_percent_of_the_mean_size": 14.8, "mean_absolute_difference_in_changes_between_members_as_percent_of_their_mean_size": 14.8}}}, {"quantity": "the film's energy over the compound's usual crystal, against free HF at 0 K, in meV per cation", "methods_and_checks": ["Single points, in VASP unless another code is named, on r²SCAN+rVV10 structures that the learned potential PET-MAD searched, at 0 K with static nuclei. One-shot HSE06 is HSE06's energy and levels on r²SCAN+rVV10's orbitals, without self-consistency. It hasn't been checked against measurements. A search with twice the effort, from another seed, found a lower form, by over 0.02 J/m², in 3 of 34 films with an ending or moved ions that keep their phase. The largest gain was 0.09 J/m², or 8% of their mean surface energy. The records give the forms so found, but a film with no such start may have missed as much."], "members": [{"member": "n = 1", "note": "The bare film that its change counts from is only metastable, 0.40 J/m² over one that has left the phase, in r²SCAN+rVV10.", "r²SCAN+rVV10": 229.5, "r²SCAN": 197.0, "PBEsol": 183.7, "LDA": 176.3, "one-shot HSE06": 200.9, "HSE06": 200.1}, {"member": "n = 2", "note": "It lies on another cut of the crystal than the one that breaks the fewest bonds, on which it ended higher or left its phase. Like films may lie on either cut, and a difference between them can be mainly due to that. The bare film that its change counts from lies on another cut of the crystal, so that change includes rearranging the film from one cut to the other. The bare film that its change counts from is only metastable, 0.40 J/m² over one that has left the phase, in r²SCAN+rVV10.", "r²SCAN+rVV10": -221.7, "r²SCAN": -233.0, "PBEsol": -189.6, "LDA": -267.1, "one-shot HSE06": -183.7, "HSE06": -184.5}], "agreement": {"margin": 3.0, "all methods": {"on_each_member's_sign": {"agree": 2, "disagree": 0}, "on_each_pair's_order": {"agree": 1, "disagree": 0}}, "r²SCAN against r²SCAN+rVV10": {"on_each_member's_sign": {"agree": 2, "disagree": 0}, "on_each_pair's_order": {"agree": 1, "disagree": 0}, "mean_difference": -21.9, "mean_absolute_difference_as_percent_of_the_mean_size": 9.7, "mean_absolute_difference_in_changes_between_members_as_percent_of_their_mean_size": 4.7}, "PBEsol against r²SCAN+rVV10": {"on_each_member's_sign": {"agree": 2, "disagree": 0}, "on_each_pair's_order": {"agree": 1, "disagree": 0}, "mean_difference": -6.85, "mean_absolute_difference_as_percent_of_the_mean_size": 17.3, "mean_absolute_difference_in_changes_between_members_as_percent_of_their_mean_size": 17.3}, "LDA against r²SCAN+rVV10": {"on_each_member's_sign": {"agree": 2, "disagree": 0}, "on_each_pair's_order": {"agree": 1, "disagree": 0}, "mean_difference": -49.3, "mean_absolute_difference_as_percent_of_the_mean_size": 21.9, "mean_absolute_difference_in_changes_between_members_as_percent_of_their_mean_size": 1.7}, "one-shot HSE06 against r²SCAN+rVV10": {"on_each_member's_sign": {"agree": 2, "disagree": 0}, "on_each_pair's_order": {"agree": 1, "disagree": 0}, "mean_difference": 4.7, "mean_absolute_difference_as_percent_of_the_mean_size": 14.8, "mean_absolute_difference_in_changes_between_members_as_percent_of_their_mean_size": 14.8}, "HSE06 against r²SCAN+rVV10": {"on_each_member's_sign": {"agree": 2, "disagree": 0}, "on_each_pair's_order": {"agree": 1, "disagree": 0}, "mean_difference": 3.9, "mean_absolute_difference_as_percent_of_the_mean_size": 14.8, "mean_absolute_difference_in_changes_between_members_as_percent_of_their_mean_size": 14.8}}}, {"quantity": "the film's gap, in eV", "methods_and_checks": ["Single points, in VASP unless another code is named, on r²SCAN+rVV10 structures that the learned potential PET-MAD searched, at 0 K with static nuclei. One-shot HSE06 is HSE06's energy and levels on r²SCAN+rVV10's orbitals, without self-consistency. The crystals' ionisation energies in HSE06, one-shot or self-consistent, against 9 from photoemission on oxides and GaN: 7% off on average (our mark is 10%), and 3 are too large in size; the changes between them are 71% off (mark 50%), and 24 of 27 go the right way. This missed our marks. A search with twice the effort, from another seed, found a lower form, by over 0.02 J/m², in 3 of 34 films with an ending or moved ions that keep their phase. The largest gain was 0.09 J/m², or 8% of their mean surface energy. The records give the forms so found, but a film with no such start may have missed as much. With hydrogen on the faces, the levels depend on which of several nearly tied arrangements is lowest. In 33 of our first 94 watered films with several forms, those within 0.1 eV of each other differed by over 0.5 eV in the vacuum's step, and by up to 1.9 eV, or 30% of an ionisation energy. One-shot gaps are wider than self-consistent ones by 10% in TiO2, 32% in CeO2, and within 5% of them in our other compounds that had both."], "members": [{"member": "n = 1", "note": "The bare film that its change counts from is only metastable, 0.40 J/m² over one that has left the phase, in r²SCAN+rVV10.", "r²SCAN+rVV10": 4.53, "one-shot HSE06": 5.78, "HSE06": 5.68}, {"member": "n = 2", "note": "It lies on another cut of the crystal than the one that breaks the fewest bonds, on which it ended higher or left its phase. Like films may lie on either cut, and a difference between them can be mainly due to that. The bare film that its change counts from lies on another cut of the crystal, so that change includes rearranging the film from one cut to the other. The bare film that its change counts from is only metastable, 0.40 J/m² over one that has left the phase, in r²SCAN+rVV10.", "r²SCAN+rVV10": 4.61, "one-shot HSE06": 5.86, "HSE06": 5.77}], "agreement": {"margin": 0.05, "all methods": {"on_each_member's_sign": {"agree": 2, "disagree": 0}, "on_each_pair's_order": {"agree": 1, "disagree": 0}}, "one-shot HSE06 against r²SCAN+rVV10": {"on_each_member's_sign": {"agree": 2, "disagree": 0}, "on_each_pair's_order": {"agree": 1, "disagree": 0}, "mean_difference": 1.25, "mean_absolute_difference_as_percent_of_the_mean_size": 27.4, "mean_absolute_difference_in_changes_between_members_as_percent_of_their_mean_size": 0.0}, "HSE06 against r²SCAN+rVV10": {"on_each_member's_sign": {"agree": 2, "disagree": 0}, "on_each_pair's_order": {"agree": 1, "disagree": 0}, "mean_difference": 1.15, "mean_absolute_difference_as_percent_of_the_mean_size": 25.3, "mean_absolute_difference_in_changes_between_members_as_percent_of_their_mean_size": 12.5}}}, {"quantity": "the crystal's ionisation energy through the film's faces, as their mean, in eV", "methods_and_checks": ["Single points, in VASP unless another code is named, on r²SCAN+rVV10 structures that the learned potential PET-MAD searched, at 0 K with static nuclei. One-shot HSE06 is HSE06's energy and levels on r²SCAN+rVV10's orbitals, without self-consistency. The crystals' ionisation energies in HSE06, one-shot or self-consistent, against 9 from photoemission on oxides and GaN: 7% off on average (our mark is 10%), and 3 are too large in size; the changes between them are 71% off (mark 50%), and 24 of 27 go the right way. This missed our marks. A search with twice the effort, from another seed, found a lower form, by over 0.02 J/m², in 3 of 34 films with an ending or moved ions that keep their phase. The largest gain was 0.09 J/m², or 8% of their mean surface energy. The records give the forms so found, but a film with no such start may have missed as much. With hydrogen on the faces, the levels depend on which of several nearly tied arrangements is lowest. In 33 of our first 94 watered films with several forms, those within 0.1 eV of each other differed by over 0.5 eV in the vacuum's step, and by up to 1.9 eV, or 30% of an ionisation energy. One-shot gaps are wider than self-consistent ones by 10% in TiO2, 32% in CeO2, and within 5% of them in our other compounds that had both."], "members": [{"member": "n = 1", "note": "The bare film that its change counts from is only metastable, 0.40 J/m² over one that has left the phase, in r²SCAN+rVV10.", "r²SCAN+rVV10": 8.15, "one-shot HSE06": 8.9, "HSE06": 8.95}, {"member": "n = 2", "note": "It lies on another cut of the crystal than the one that breaks the fewest bonds, on which it ended higher or left its phase. Like films may lie on either cut, and a difference between them can be mainly due to that. The bare film that its change counts from lies on another cut of the crystal, so that change includes rearranging the film from one cut to the other. The bare film that its change counts from is only metastable, 0.40 J/m² over one that has left the phase, in r²SCAN+rVV10.", "r²SCAN+rVV10": 6.88, "one-shot HSE06": 7.63, "HSE06": 7.64}], "agreement": {"margin": 0.05, "all methods": {"on_each_member's_sign": {"agree": 2, "disagree": 0}, "on_each_pair's_order": {"agree": 1, "disagree": 0}}, "one-shot HSE06 against r²SCAN+rVV10": {"on_each_member's_sign": {"agree": 2, "disagree": 0}, "on_each_pair's_order": {"agree": 1, "disagree": 0}, "mean_difference": 0.75, "mean_absolute_difference_as_percent_of_the_mean_size": 10.0, "mean_absolute_difference_in_changes_between_members_as_percent_of_their_mean_size": 0.0}, "HSE06 against r²SCAN+rVV10": {"on_each_member's_sign": {"agree": 2, "disagree": 0}, "on_each_pair's_order": {"agree": 1, "disagree": 0}, "mean_difference": 0.78, "mean_absolute_difference_as_percent_of_the_mean_size": 10.4, "mean_absolute_difference_in_changes_between_members_as_percent_of_their_mean_size": 3.1}}}, {"quantity": "the energy of the change from the bare film, against free HF at 0 K, in eV for each (HF taken up)", "methods_and_checks": ["Single points, in VASP unless another code is named, on r²SCAN+rVV10 structures that the learned potential PET-MAD searched, at 0 K with static nuclei. One-shot HSE06 is HSE06's energy and levels on r²SCAN+rVV10's orbitals, without self-consistency. It hasn't been checked against measurements. A search with twice the effort, from another seed, found a lower form, by over 0.02 J/m², in 3 of 34 films with an ending or moved ions that keep their phase. The largest gain was 0.09 J/m², or 8% of their mean surface energy. The records give the forms so found, but a film with no such start may have missed as much."], "members": [{"member": "n = 1", "note": "The bare film that its change counts from is only metastable, 0.40 J/m² over one that has left the phase, in r²SCAN+rVV10.", "r²SCAN+rVV10": -2.505, "r²SCAN": -2.397, "PBEsol": -2.221, "LDA": -2.558, "one-shot HSE06": -2.23, "HSE06": -2.23}, {"member": "n = 2", "note": "It lies on another cut of the crystal than the one that breaks the fewest bonds, on which it ended higher or left its phase. Like films may lie on either cut, and a difference between them can be mainly due to that. The bare film that its change counts from lies on another cut of the crystal, so that change includes rearranging the film from one cut to the other. The bare film that its change counts from is only metastable, 0.40 J/m² over one that has left the phase, in r²SCAN+rVV10.", "r²SCAN+rVV10": -2.606, "r²SCAN": -2.489, "PBEsol": -2.23, "LDA": -2.609, "one-shot HSE06": -2.269, "HSE06": -2.269}], "agreement": {"margin": 0.03, "all methods": {"on_each_member's_sign": {"agree": 2, "disagree": 0}, "on_each_pair's_order": {"agree": 0, "disagree": 0, "too_close_to_tell": 1}}, "r²SCAN against r²SCAN+rVV10": {"on_each_member's_sign": {"agree": 2, "disagree": 0}, "on_each_pair's_order": {"agree": 1, "disagree": 0}, "mean_difference": 0.113, "mean_absolute_difference_as_percent_of_the_mean_size": 4.4, "mean_absolute_difference_in_changes_between_members_as_percent_of_their_mean_size": 8.9}, "PBEsol against r²SCAN+rVV10": {"on_each_member's_sign": {"agree": 2, "disagree": 0}, "on_each_pair's_order": {"agree": 0, "disagree": 0, "too_close_to_tell": 1}, "mean_difference": 0.33, "mean_absolute_difference_as_percent_of_the_mean_size": 12.9, "mean_absolute_difference_in_changes_between_members_as_percent_of_their_mean_size": 91.1}, "LDA against r²SCAN+rVV10": {"on_each_member's_sign": {"agree": 2, "disagree": 0}, "on_each_pair's_order": {"agree": 1, "disagree": 0}, "mean_difference": -0.028, "mean_absolute_difference_as_percent_of_the_mean_size": 1.1, "mean_absolute_difference_in_changes_between_members_as_percent_of_their_mean_size": 49.5}, "one-shot HSE06 against r²SCAN+rVV10": {"on_each_member's_sign": {"agree": 2, "disagree": 0}, "on_each_pair's_order": {"agree": 1, "disagree": 0}, "mean_difference": 0.306, "mean_absolute_difference_as_percent_of_the_mean_size": 12.0, "mean_absolute_difference_in_changes_between_members_as_percent_of_their_mean_size": 61.4}, "HSE06 against r²SCAN+rVV10": {"on_each_member's_sign": {"agree": 2, "disagree": 0}, "on_each_pair's_order": {"agree": 1, "disagree": 0}, "mean_difference": 0.306, "mean_absolute_difference_as_percent_of_the_mean_size": 12.0, "mean_absolute_difference_in_changes_between_members_as_percent_of_their_mean_size": 61.4}}}, {"quantity": "the mean surface stress, in N/m", "methods_and_checks": ["Single points, in VASP unless another code is named, on r²SCAN+rVV10 structures that the learned potential PET-MAD searched, at 0 K with static nuclei. One-shot HSE06 is HSE06's energy and levels on r²SCAN+rVV10's orbitals, without self-consistency. It hasn't been checked against measurements. A search with twice the effort, from another seed, found a lower form, by over 0.02 J/m², in 3 of 34 films with an ending or moved ions that keep their phase. The largest gain was 0.09 J/m², or 8% of their mean surface energy. The records give the forms so found, but a film with no such start may have missed as much."], "members": [{"member": "n = 1", "note": "The bare film that its change counts from is only metastable, 0.40 J/m² over one that has left the phase, in r²SCAN+rVV10.", "r²SCAN+rVV10": -0.9}, {"member": "n = 2", "note": "It lies on another cut of the crystal than the one that breaks the fewest bonds, on which it ended higher or left its phase. Like films may lie on either cut, and a difference between them can be mainly due to that. The bare film that its change counts from lies on another cut of the crystal, so that change includes rearranging the film from one cut to the other. The bare film that its change counts from is only metastable, 0.40 J/m² over one that has left the phase, in r²SCAN+rVV10.", "r²SCAN+rVV10": -0.1}]}, {"quantity": "the polar shift in the film's middle, as a percentage of the crystal's", "methods_and_checks": ["Single points, in VASP unless another code is named, on r²SCAN+rVV10 structures that the learned potential PET-MAD searched, at 0 K with static nuclei. One-shot HSE06 is HSE06's energy and levels on r²SCAN+rVV10's orbitals, without self-consistency. It hasn't been checked against measurements. A search with twice the effort, from another seed, found a lower form, by over 0.02 J/m², in 3 of 34 films with an ending or moved ions that keep their phase. The largest gain was 0.09 J/m², or 8% of their mean surface energy. The records give the forms so found, but a film with no such start may have missed as much. With hydrogen on the faces, the levels depend on which of several nearly tied arrangements is lowest. In 33 of our first 94 watered films with several forms, those within 0.1 eV of each other differed by over 0.5 eV in the vacuum's step, and by up to 1.9 eV, or 30% of an ionisation energy."], "members": [{"member": "n = 1", "note": "The bare film that its change counts from is only metastable, 0.40 J/m² over one that has left the phase, in r²SCAN+rVV10.", "r²SCAN+rVV10": 104.0}, {"member": "n = 2", "note": "It lies on another cut of the crystal than the one that breaks the fewest bonds, on which it ended higher or left its phase. Like films may lie on either cut, and a difference between them can be mainly due to that. The bare film that its change counts from lies on another cut of the crystal, so that change includes rearranging the film from one cut to the other. The bare film that its change counts from is only metastable, 0.40 J/m² over one that has left the phase, in r²SCAN+rVV10.", "r²SCAN+rVV10": 97.0}]}]}